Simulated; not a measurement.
{"formula": "MnPtCr2O8", "space_group": "Cmmm", "property": "Bader charges", "method": {"name": "r²SCAN+U (U = 1.7 eV on Mn and 1 eV on Cr), with Bader's analysis of the density", "program": "our DFT code", "known_error": "In our tests on over 100 crystals, our DFT code's and VASP's mean charges of an element differed by 0.01 e in the median, and by about 0.3 e at most, in perchlorates, where our DFT code's match a calculation with all the electrons."}, "notes": ["Sites are numbered by element in the order of the structure's list, and are given only where an element's atoms differ by 0.05 e or more.", "A Bader charge is not an oxidation state: in a salt it's usually smaller, and in an alloy it also counts how the atoms share the space.", "Our own script averages the atoms' charges, and gives any maximum of the density on a bond between two like atoms of a non-metal or metalloid to those atoms.", "Electrons between the atoms, as in an electride, count as an atom's unless the density has a maximum there.", "The values leave out spin–orbit coupling.", "The remaining notes are on the crystal's structure and ground state.", "r²SCAN+U can choose the wrong magnetic order, or give one to a crystal that really has none."], "caution": "The crystal's structure or ground state is in some doubt; see the notes after the results.", "values": {"mean_charges_e": {"Mn": 2.05, "Pt": 1.83, "Cr": 2.05, "O": -1.0}, "charges_of_unlike_sites_e": {"O1": -1.04, "O2": -0.98, "O3": -0.99}, "mean_basin_volumes_Å3": {"Mn": 6.6, "Pt": 11.7, "Cr": 7.0, "O": 10.7}}, "structure": {"cell": {"a": 6.266, "b": 6.323, "c": 5.938}, "sites": [["Mn", "2a", 0, 0, 0], ["Pt", "2d", 0, 0, 0.5], ["Cr", "4l", 0, 0.5, 0.2449], ["O", "4g", 0.3032, 0, 0], ["O", "4h", 0.3102, 0, 0.5], ["O", "8n", 0, 0.1959, 0.2389]], "relaxed_in": "r²SCAN+U (U = 1.7 eV on Mn and 1 eV on Cr)", "starting_structure": "a calculated one from the Alexandria database"}, "ground_state": {"method": "r²SCAN+U", "program": "our DFT code", "energy_above_hull_meV_per_atom": 11, "magnetic_order": "ferrimagnetic"}, "notes_on_the_results": {"notes": ["The remaining notes are on the crystal's structure and ground state.", "The crystal comes out as a metal with its U, which suits insulators: a U favours moments, and an order of charges or orbitals that would open a gap can be missed."]}, "run_times": {"this_property": ["Our DFT code, r²SCAN+U single point with Bader charges (12 atoms, 768 k-points, spin-polarised): 44 s on 16 vCPUs (AMD EPYC)."]}}